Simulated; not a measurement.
{"formula": "AgTi4S8", "space_group": "F-43m", "property": "Bader charges", "method": {"name": "r²SCAN, with Bader's analysis of the density", "program": "our DFT code", "known_error": "In our tests on over 100 crystals, our DFT code's and VASP's mean charges of an element differed by 0.01 e in the median, and by about 0.3 e at most, in perchlorates, where our DFT code's match a calculation with all the electrons."}, "notes": ["A Bader charge is not an oxidation state: in a salt it's usually smaller, and in an alloy it also counts how the atoms share the space.", "Our own script averages the atoms' charges, and gives any maximum of the density on a bond between two like atoms of a non-metal or metalloid to those atoms.", "Electrons between the atoms, as in an electride, count as an atom's unless the density has a maximum there."], "values": {"mean_charges_e": {"Ag": 0.5, "Ti": 1.85, "S": -0.99}, "mean_basin_volumes_Å3": {"Ag": 20.1, "Ti": 9.1, "S": 25.4}}, "structure": {"cell": {"a": 10.13}, "sites": [["Ag", "4a", 0, 0, 0], ["Ti", "16e", 0.3793, 0.3793, 0.3793], ["S", "16e", 0.137, 0.137, 0.137], ["S", "16e", 0.6189, 0.6189, 0.6189]], "relaxed_in": "r²SCAN", "starting_structure": "a calculated one from the Alexandria database"}, "ground_state": {"method": "r²SCAN", "program": "our DFT code", "energy_above_hull_meV_per_atom": 22, "magnetic_order": "none"}, "notes_on_the_results": {"notes": ["The remaining notes are on the crystal's structure and ground state.", "The crystal lies 22 meV per atom above another structure of this formula, one built by analogy with a form of LiTi₄S₈, in space group C2/m."]}, "run_times": {"this_property": ["Our DFT code, r²SCAN single point with Bader charges (13 atoms, 7×7×7 k-mesh, spin-polarised): 2.4 min on 4 vCPUs (Intel Xeon)."]}}